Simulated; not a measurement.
{"material": "amorphous Sc₀.₈Ga₀.₂O₁.₅ on InAlAs₂", "family": "amorphous insulators on silicon, germanium and other cubic channels", "design": {"channel": "InAlAs2", "host": "Sc", "guest": "Ga", "share": 0.2, "nitrogen": 0}, "what": "one cell of amorphous Sc₀.₈Ga₀.₂O₁.₅", "formula": "Ga9Sc35O66", "method": "Quenched from the melt with the learned potential PET-MAD, which also gave the vibrations, and relaxed with its cell in r²SCAN (our DFT code). The gap with vibrations is from one snapshot, so its difference from the gap at rest is noisy. A gap is at Γ. It passes over one filled level for every 20 anions, and up to as many empty ones that are spread over fewer than ten atoms. Our DFT code is version 0.2.0, and VASP is version 6.6.1, in our patched build r10. PET-MAD gives forces in two ways, as the gradient of its energy and by a quicker direct prediction, which needn't agree with it. This cell was quenched with the gradient, and the glasses in the method's own check against measurements with the direct forces. The optical permittivity is from r²SCAN in VASP.", "check_against_measurements": {"summary": "This method failed its check, against internal photoemission from one group on 12 channels and photoemission from seven groups on silicon. Between channels, a change in the insulator's conduction edge over the channel's valence edge was 0.68 eV off (root mean square), where 0.5 was allowed and predicting no change gives 0.70. A change of insulator was 0.69 eV off for electrons, against 0.64, and 0.87 for holes, against 0.92. Without silica, both were about twice as far off as predicting no change. Against internal photoemission, the conduction edges of insulators other than silica lay 0.5 eV too low on silicon, on average, and 0.5 eV too high on germanium. Barriers for holes were 0.7 eV too high on average, and Al₂O₃'s and HfO₂'s on silicon 0.9 to 2.3 eV too high. Nine of the alloy channels weren't compared, SiGe among them. The channel's gap, which the barrier for electrons subtracts, is unchecked, as are the density, the permittivity and the bonds.", "properties": {}}, "caveats": ["By our own rule, a cell is partly crystallised if its cations' strongest Bragg peak is over half a perfect crystal's. Glassy ones have 0.15 to 0.4 of it, and some lie between.", "The hybrid's gaps of these glasses can miss those of real films by about 2 eV either way. Silica's is 9.9 eV against a measured 8.9 (Afanas'ev and Stesmans, 2000)."], "quench_ps": 14.1, "partly_crystallised": false, "density_g_cm3": 3.76, "optical_permittivity_zz": 3.871, "gap_ev": {"r2scan": 4.106, "hse06": 5.177, "dielectric_dependent_pbe0": 6.0, "dielectric_dependent_pbe0_with_vibrations": 5.697}, "cations": {"Ga": {"anions_around": 4.222, "median_bond_angstrom": 1.854}, "Sc": {"anions_around": 5.6, "median_bond_angstrom": 2.103}}, "largest_force_left_ev_angstrom": 0.032, "structure_from_learned_potential": {"lattice_angstrom": [[11.326, 0.0, 0.0], [0.0, 11.326, 0.0], [0.0, 0.0, 11.326]], "sites_fractional": [["Ga", 0.3587, 0.4489, 0.2927], ["O", 0.6217, 0.3743, 0.5802], ["O", 0.2218, 0.0093, 0.2149], ["Sc", 0.6154, 0.4694, 0.4095], ["O", 0.6273, 0.2809, 0.3657], ["Sc", 0.1275, 0.1122, 0.3941], ["O", 0.1423, 0.9058, 0.8559], ["O", 0.0571, 0.6469, 0.4704], ["Sc", 0.1171, 0.9446, 0.6751], ["O", 0.1216, 0.6421, 0.7862], ["O", 0.7493, 0.4681, 0.2949], ["O", 0.3997, 0.2783, 0.6491], ["O", 0.1639, 0.277, 0.7649], ["Sc", 0.6281, 0.716, 0.5386], ["O", 0.9238, 0.2629, 0.8451], ["Sc", 0.1747, 0.6561, 0.6112], ["Sc", 0.7994, 0.3604, 0.954], ["Sc", 0.8719, 0.56, 0.1913], ["Sc", 0.7293, 0.3088, 0.222], ["O", 0.5509, 0.9298, 0.8593], ["Sc", 0.2573, 0.1823, 0.6269], ["O", 0.427, 0.3746, 0.4195], ["O", 0.0662, 0.4666, 0.6393], ["Sc", 0.7033, 0.5117, 0.697], ["O", 0.541, 0.439, 0.7717], ["Sc", 0.1975, 0.5216, 0.0502], ["O", 0.5004, 0.5327, 0.2551], ["Sc", 0.0842, 0.2637, 0.9215], ["O", 0.4413, 0.2149, 0.1842], ["Sc", 0.4478, 0.5693, 0.8467], ["O", 0.1248, 0.7824, 0.2779], ["O", 0.5047, 0.6224, 0.0039], ["Sc", 0.7007, 0.9933, 0.0582], ["Sc", 0.435, 0.6923, 0.3496], ["Sc", 0.0396, 0.7454, 0.1147], ["O", 0.5117, 0.8552, 0.6115], ["Ga", 0.523, 0.8034, 0.7652], ["Ga", 0.9589, 0.9283, 0.8918], ["O", 0.8587, 0.3545, 0.5812], ["O", 0.187, 0.1592, 0.0174], ["O", 0.9727, 0.036, 0.7566], ["O", 0.7374, 0.0673, 0.4478], ["Ga", 0.2169, 0.7595, 0.859], ["O", 0.7178, 0.6361, 0.1405], ["O", 0.8759, 0.6204, 0.6759], ["Sc", 0.9984, 0.8114, 0.3988], ["Ga", 0.9762, 0.3281, 0.2675], ["O", 0.7441, 0.848, 0.5941], ["O", 0.287, 0.1879, 0.3651], ["O", 0.2689, 0.3982, 0.1688], ["Ga", 0.1176, 0.5776, 0.3332], ["Ga", 0.5895, 0.5449, 0.1156], ["O", 0.3112, 0.0395, 0.7183], ["Sc", 0.6333, 0.9962, 0.5655], ["O", 0.7912, 0.9444, 0.1984], ["O", 0.4989, 0.5915, 0.4943], ["Sc", 0.1932, 0.4625, 0.7815], ["O", 0.0743, 0.5693, 0.1782], ["O", 0.6781, 0.159, 0.1186], ["O", 0.0163, 0.9109, 0.0472], ["O", 0.0844, 0.4384, 0.9361], ["Sc", 0.9217, 0.52, 0.5272], ["Sc", 0.7375, 0.2445, 0.5037], ["O", 0.9928, 0.9884, 0.3757], ["O", 0.1889, 0.7057, 0.0149], ["O", 0.3845, 0.7466, 0.8479], ["Sc", 0.2594, 0.2091, 0.1859], ["O", 0.5984, 0.6619, 0.7298], ["Sc", 0.4605, 0.1972, 0.373], ["Sc", 0.4044, 0.0299, 0.8656], ["O", 0.3117, 0.5423, 0.6706], ["O", 0.6009, 0.8563, 0.1029], ["O", 0.4796, 0.0624, 0.4938], ["O", 0.3447, 0.9415, 0.0034], ["O", 0.9028, 0.7904, 0.8266], ["Sc", 0.1788, 0.9863, 0.0392], ["O", 0.6032, 0.7649, 0.3681], ["Sc", 0.8123, 0.1275, 0.8001], ["Ga", 0.2671, 0.8639, 0.2695], ["O", 0.086, 0.218, 0.2459], ["Sc", 0.8474, 0.0567, 0.3173], ["O", 0.3753, 0.7658, 0.1927], ["Sc", 0.5431, 0.243, 0.0413], ["O", 0.3098, 0.4882, 0.913], ["O", 0.6913, 0.2468, 0.8776], ["O", 0.2003, 0.0196, 0.5306], ["O", 0.9934, 0.4599, 0.3599], ["Sc", 0.0098, 0.3022, 0.6582], ["O", 0.734, 0.5715, 0.5173], ["O", 0.6841, 0.1412, 0.6639], ["Sc", 0.9404, 0.6133, 0.8567], ["O", 0.6392, 0.3935, 0.0718], ["O", 0.8905, 0.7244, 0.2803], ["O", 0.7995, 0.4944, 0.8508], ["O", 0.8868, 0.369, 0.1259], ["Sc", 0.3562, 0.9308, 0.5549], ["O", 0.8554, 0.2356, 0.3339], ["O", 0.0969, 0.2199, 0.5368], ["Ga", 0.8738, 0.7861, 0.666], ["O", 0.2766, 0.5725, 0.3644], ["O", 0.3393, 0.8317, 0.412], ["Sc", 0.4506, 0.7976, 0.0374], ["O", 0.2423, 0.8091, 0.6506], ["O", 0.4661, 0.1895, 0.8915], ["O", 0.8136, 0.0089, 0.9264], ["Sc", 0.436, 0.4418, 0.59], ["O", 0.9262, 0.6419, 0.0277], ["Sc", 0.5568, 0.2627, 0.7476], ["Sc", 0.713, 0.7855, 0.231], ["O", 0.0053, 0.8368, 0.5853]]}, "structure_after_r2scan": {"lattice_angstrom": [[11.333, 0.063, 0.024], [0.063, 11.414, -0.07], [0.024, -0.07, 11.12]], "sites_fractional": [["Ga", 0.3598, 0.4501, 0.2917], ["O", 0.6231, 0.3709, 0.5795], ["O", 0.2199, 0.0065, 0.2271], ["Sc", 0.6175, 0.4668, 0.409], ["O", 0.6279, 0.2799, 0.3622], ["Sc", 0.1277, 0.104, 0.3889], ["O", 0.1401, 0.9125, 0.8604], ["O", 0.0541, 0.6453, 0.4713], ["Sc", 0.1165, 0.9506, 0.6766], ["O", 0.1223, 0.6436, 0.7838], ["O", 0.7513, 0.4646, 0.2932], ["O", 0.4003, 0.2793, 0.6446], ["O", 0.1657, 0.2785, 0.7641], ["Sc", 0.6313, 0.7148, 0.5417], ["O", 0.927, 0.2608, 0.8461], ["Sc", 0.1767, 0.6622, 0.6086], ["Sc", 0.8023, 0.3608, 0.951], ["Sc", 0.8736, 0.5602, 0.1915], ["Sc", 0.7308, 0.3058, 0.2184], ["O", 0.5551, 0.9338, 0.8711], ["Sc", 0.2591, 0.1827, 0.6194], ["O", 0.4297, 0.3752, 0.417], ["O", 0.0623, 0.4638, 0.6408], ["Sc", 0.7028, 0.5101, 0.698], ["O", 0.5394, 0.4416, 0.7699], ["Sc", 0.1976, 0.529, 0.0477], ["O", 0.5008, 0.5325, 0.2555], ["Sc", 0.0869, 0.2683, 0.9241], ["O", 0.4411, 0.2152, 0.1833], ["Sc", 0.4458, 0.5732, 0.845], ["O", 0.1213, 0.7829, 0.2808], ["O", 0.5017, 0.6219, 0.0064], ["Sc", 0.6876, 0.9867, 0.0503], ["Sc", 0.4348, 0.6895, 0.3546], ["Sc", 0.0364, 0.749, 0.1155], ["O", 0.5169, 0.8583, 0.6186], ["Ga", 0.5307, 0.8066, 0.7741], ["Ga", 0.9588, 0.9316, 0.8955], ["O", 0.8586, 0.3527, 0.5802], ["O", 0.1889, 0.1601, 0.0189], ["O", 0.9706, 0.0366, 0.7551], ["O", 0.7352, 0.0657, 0.436], ["Ga", 0.2173, 0.7663, 0.8516], ["O", 0.7177, 0.6336, 0.1402], ["O", 0.8772, 0.6241, 0.6748], ["Sc", 0.9932, 0.8117, 0.4009], ["Ga", 0.9764, 0.3248, 0.2664], ["O", 0.7504, 0.8469, 0.5876], ["O", 0.2869, 0.1923, 0.3706], ["O", 0.2677, 0.4, 0.1675], ["Ga", 0.1176, 0.5741, 0.3346], ["Ga", 0.5907, 0.5442, 0.1143], ["O", 0.3128, 0.0425, 0.718], ["Sc", 0.6361, 0.9942, 0.5573], ["O", 0.7862, 0.9394, 0.1886], ["O", 0.5019, 0.5908, 0.4983], ["Sc", 0.1921, 0.4634, 0.7771], ["O", 0.0742, 0.5736, 0.1781], ["O", 0.677, 0.1553, 0.1146], ["O", 0.0142, 0.9161, 0.054], ["O", 0.0844, 0.4434, 0.9341], ["Sc", 0.922, 0.5172, 0.5282], ["Sc", 0.74, 0.2414, 0.5], ["O", 0.9881, 0.9869, 0.3737], ["O", 0.1876, 0.7113, 0.0119], ["O", 0.3883, 0.7517, 0.8509], ["Sc", 0.2602, 0.2158, 0.1875], ["O", 0.6024, 0.6646, 0.734], ["Sc", 0.4616, 0.1971, 0.3719], ["Sc", 0.4033, 0.0316, 0.8692], ["O", 0.3105, 0.5451, 0.6671], ["O", 0.5922, 0.8519, 0.108], ["O", 0.4788, 0.0579, 0.4907], ["O", 0.3432, 0.9446, 0.0083], ["O", 0.9058, 0.7928, 0.8303], ["Sc", 0.1771, 0.9886, 0.0464], ["O", 0.5995, 0.7655, 0.3713], ["Sc", 0.8121, 0.1268, 0.7991], ["Ga", 0.2634, 0.86, 0.2786], ["O", 0.0858, 0.2138, 0.244], ["Sc", 0.8473, 0.0547, 0.3032], ["O", 0.3694, 0.7619, 0.1985], ["Sc", 0.5455, 0.2441, 0.0383], ["O", 0.3096, 0.4914, 0.9106], ["O", 0.6919, 0.2503, 0.8731], ["O", 0.2031, 0.0155, 0.5273], ["O", 0.9942, 0.4576, 0.3573], ["Sc", 0.0087, 0.2999, 0.6592], ["O", 0.7339, 0.5675, 0.5182], ["O", 0.6847, 0.1387, 0.6588], ["Sc", 0.9429, 0.6135, 0.8548], ["O", 0.64, 0.3928, 0.0709], ["O", 0.8875, 0.7243, 0.2813], ["O", 0.8039, 0.4934, 0.8479], ["O", 0.8905, 0.3651, 0.1217], ["Sc", 0.36, 0.9309, 0.5602], ["O", 0.8564, 0.2328, 0.3312], ["O", 0.0951, 0.2129, 0.537], ["Ga", 0.8774, 0.7877, 0.6676], ["O", 0.2758, 0.5703, 0.3689], ["O", 0.3319, 0.8211, 0.4238], ["Sc", 0.4428, 0.7957, 0.0415], ["O", 0.2428, 0.8115, 0.6655], ["O", 0.468, 0.1889, 0.8885], ["O", 0.8113, 0.0101, 0.9262], ["Sc", 0.4362, 0.4428, 0.5889], ["O", 0.9264, 0.6433, 0.0284], ["Sc", 0.5579, 0.2638, 0.7421], ["Sc", 0.7097, 0.7848, 0.23], ["O", 0.0115, 0.8358, 0.5885]]}, "run_times": ["r²SCAN and HSE06 on the channel's crystal in our DFT code (8 atoms): 322 s on 16 vCPUs (Intel Xeon).", "melt and quench of the insulator on the channel with PET-MAD, 10 runs (250 atoms): 617 to 1,292 s each on 16 vCPUs (AMD EPYC, Intel Xeon).", "r²SCAN relaxation of the stack in our DFT code, 10 runs (250 atoms): 325 to 581 s each on 16 vCPUs (AMD EPYC, Intel Xeon).", "melt, quench and vibrations of the glass with PET-MAD, on its energy's gradient, 6 runs (110 atoms): 4,109 to 4,244 s each on 4 vCPUs (AMD EPYC).", "r²SCAN relaxation of the glass in our DFT code, 6 runs (110 atoms): 87 to 909 s each on 16 vCPUs (AMD EPYC, Intel Xeon).", "levels of the glass in our DFT code, once with HSE06 and twice with dielectric-dependent PBE0, 6 runs (110 atoms): 271 to 632 s each on 16 vCPUs (AMD EPYC)."]}